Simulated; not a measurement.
{"formula": "Li2BaCl4", "space_group": "I-42d", "property": "electric field gradients and quadrupole couplings", "method": {"name": "r²SCAN+rVV10", "program": "dft", "known_error": "In our tests on 74 crystals, 83 quadrupole couplings of various elements lay typically 10% from the measured ones, and within 25% four times in five, though small ones can be far off."}, "notes": ["The gradients are for atoms at rest. Vzz is the tensor's principal value of largest size. A coupling is the size of eQVzz/h, for the isotope's tabulated quadrupole moment Q (Stone, IAEA, INDC(NDS)-0833, 2021).", "The remaining notes are on the crystal's structure and ground state.", "The gap of a halide in r²SCAN+rVV10 is typically 25 to 35% too narrow, by our tests."], "values": {"sites": {"Li": {"Vzz_1e21_V_per_m2": -0.087, "asymmetry": 0.05, "isotope": "7Li", "quadrupole_coupling_size_MHz": 0.084, "highest_NQR_line_MHz": 0.042}, "Ba": {"Vzz_1e21_V_per_m2": 5.4, "asymmetry": 0.0, "isotope": "137Ba", "quadrupole_coupling_size_MHz": 30.8, "highest_NQR_line_MHz": 15.4}, "Cl": {"Vzz_1e21_V_per_m2": 3.78, "asymmetry": 0.71, "Vzz_axis": "at 47° to its shortest bond (to Li)", "isotope": "35Cl", "quadrupole_coupling_size_MHz": 7.46, "highest_NQR_line_MHz": 4.03}}}, "structure": {"cell": {"a": 9.557, "c": 7.676}, "sites": [["Li", "8d", 0.4378, 0.25, 0.125], ["Ba", "4a", 0, 0, 0], ["Cl", "16e", 0.0422, 0.6929, 0.9036]], "relaxed_in": "r²SCAN+rVV10", "starting_structure": "a calculated one from the Alexandria database"}, "ground_state": {"method": "r²SCAN+rVV10", "program": "dft", "energy_above_hull_meV_per_atom": 66, "magnetic_order": "none"}, "notes_on_the_results": {"notes": ["By Löwdin's projections, Cl's p orbital along the axis of Vzz holds 1.85 electrons, and the two across it 1.89 each on average. These counts move charge from anions to cations, so they compare only between sites with like neighbours, and to about 0.03 electron. In our tests an imbalance of under 0.2 electron followed the gradient poorly."]}, "run_times": {"this_property": ["r²SCAN+rVV10 single point with electric field gradients (14 atoms, 5×5×5 k-mesh): 19 s on 4 vCPUs (Intel Xeon).", "r²SCAN+rVV10 single point (14 atoms, 5×5×5 k-mesh): 23 s on 4 vCPUs (Intel Xeon).", "Together these used 2.8 vCPU-minutes."]}}